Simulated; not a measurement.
{"formula": "CuMnTaO6", "space_group": "P4_2nm", "property": "magnetic ground state among collinear orders", "method": {"name": "r²SCAN+U (U = 3 eV on Cu and 1.7 eV on Mn)", "program": "dft", "known_error": "On oxides and halides with a U in our tests, it told rightly whether a magnet has a net moment or is an antiferromagnet in 158 of 184, missed measured ordered moments by 0.3 μB on average, and gave an order to 10 of 11 that really have none. Its competing phases and elements may have used any of our builds. Put on one zero, their energies agreed within 0.13 meV per atom in nine of ten, but about one magnetic run in fifty ended in another state."}, "notes": ["The moments are spins alone, and a site's is that within a sphere whose radius is about 0.4 of its atom's shortest bond.", "A label such as O1 counts that element's sites, in the structure's order.", "The values with spin–orbit coupling rest on a further run, with no atom moved and the spins started along c. All the others leave it out.", "In our tests on ten oxides and oxychlorides of divalent Cu, the gap in r²SCAN with a U missed measured ones by 0.4 eV on average, and was from 1.0 too narrow to 0.4 too wide.", "Where Cu is beyond divalent, the gap and the moments can be false: r²SCAN with a U gave both to LaCuO₃, whose films are paramagnetic metals (Wang et al., arXiv:2504.07369, 2025)."], "caution": "Some of these results are doubtful; see the notes after them.", "values": {"magnetic_order": "antiferromagnetic", "kind_of_order_is_decided_in_this_method": true, "net_moment_μB_per_formula_unit": 0.0, "site_moments_μB": {"Cu": [1.0, -1.0], "Mn": [2.57, -2.57], "O1": [0.1, -0.1], "O2": [0.14, -0.14], "O3": [0.12, -0.12]}, "with_spin_orbit": {"sizes_of_spin_moments_μB": {"Cu": 1.0, "Mn": 2.57}}, "without_it_on_the_same_k_points": {"sizes_of_spin_moments_μB": {"Cu": 1.0, "Mn": 2.57}}, "list_of_orders": [{"order": "the ground state's order (spins opposed in all of the Cu–Mn pairs at 2.96 Å, half at 3.55 Å, half of the Cu–Cu pairs at 4.56 Å and none of the Cu–Mn pairs at 5.94 Å)", "energy_meV_per_magnetic_atom": -48}, {"order": "spins opposed in all of the Cu–Mn pairs at 2.96 Å, half at 3.55 Å, half of the Cu–Cu pairs at 4.56 Å and all of the Cu–Mn pairs at 5.94 Å", "energy_meV_per_magnetic_atom": -48}, {"order": "Cu opposed to Mn (spins opposed in all of the Cu–Mn pairs at 2.96 Å, all at 3.55 Å, none of the Cu–Cu pairs at 4.56 Å and all of the Cu–Mn pairs at 5.94 Å)", "energy_meV_per_magnetic_atom": -44}, {"order": "parallel spins", "energy_meV_per_magnetic_atom": 0}]}, "structure": {"cell": {"a": 4.557, "c": 8.896}, "sites": [["Cu", "2a", 0, 0, 0], ["Mn", "2a", 0, 0, 0.3327], ["Ta", "2a", 0, 0, 0.6685], ["O", "4c", 0.1926, 0.1926, 0.4956], ["O", "4c", 0.1906, 0.1906, 0.1726], ["O", "4c", 0.206, 0.206, 0.8297]], "relaxed_in": "r²SCAN+U (U = 3 eV on Cu and 1.7 eV on Mn)", "starting_structure": "a calculated one from the Alexandria database"}, "ground_state": {"method": "r²SCAN+U", "program": "dft", "energy_above_hull_meV_per_atom": 85}, "notes_on_the_results": {"notes": ["By their coarse meshes of k-points, the list's energies can be several meV off.", "Spins are opposed in all of the Cu–Mn pairs at 2.96 Å and in half at 3.55 Å. The spins form (101) layers 1.4 to 2.7 Å apart, two up and two down.", "This is the lowest state found from 20 collinear starts. The list's distances and energies, per Cu or Mn atom, are from rougher runs with fewer k-points, on the structure relaxed from parallel spins. With the two compared states relaxed and with the full k-points, this state lies 49 meV per Cu or Mn atom below parallel spins. The list leaves out further states, from −37 up. In the list, the states at −44 and 0 are metals.", "In its magnetic order, a distortion shifts atoms by up to 0.01 Å, which is averaged out in the structure that is given."]}}